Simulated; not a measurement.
{"formula": "Th(SO4)2·9H2O", "space_group": "P2_1/m", "property": "spin–orbit splittings at the band edges", "method": {"name": "r²SCAN with spin–orbit coupling", "program": "dft", "known_error": "In our tests on 11 semiconductors with no atom heavier than tellurium, r²SCAN's split-off energies were typically 5% under the measured ones (in Carrier and Wei, arXiv:cond-mat/0403409), while its gaps are usually too narrow, and its spin splittings have had only one test against measurement (Sakano et al., arXiv:1205.3005)."}, "notes": ["The bands, and so the gap, were made self-consistent with spin–orbit coupling, with no atom moved.", "The crystal has an inversion, which with time reversal keeps every level twofold, so no band's spins are split.", "Coordinates of k are in the reciprocal axes of the conventional cell.", "The remaining notes are on the crystal's structure and ground state.", "In a crystal of molecules, the gap in r²SCAN+rVV10 was typically 35 to 45% narrower than by G₀W₀ in our tests."], "values": {"r²SCAN_gap_without_the_coupling_eV": 5.69, "r²SCAN_gap_with_the_coupling_eV": 5.61, "valence_top_at": "near k = (0.42, 0.03, −0.14)", "conduction_bottom_at": "zone-boundary point k = (0.5, 0, 0)", "valence_spin_splitting_meV": 0, "valence_spin_splitting_coefficient_α_eV_Å": 0, "conduction_spin_splitting_meV": 0, "conduction_spin_splitting_coefficient_α_eV_Å": 0}, "structure": {"cell": {"a": 7.271, "b": 12.293, "c": 7.775, "beta": 100.03}, "sites": [["Th", "2e", 0.2385, 0.25, 0.2135], ["H", "4f", 0.0309, 0.6056, 0.6057], ["H", "4f", -0.001, 0.1198, 0.9051], ["H", "4f", 0.2058, 0.6231, 0.3547], ["H", "4f", 0.169, 0.0576, 0.4596], ["H", "4f", 0.1869, 0.6853, 0.8795], ["H", "4f", 0.1841, 0.0506, 0.9694], ["H", "4f", 0.3031, 0.5986, 0.1996], ["H", "4f", 0.4361, 0.1862, 0.5835], ["H", "4f", 0.4438, 0.1861, 0.9156], ["S", "4f", 0.3843, 0.5309, 0.7433], ["O", "2e", 0.4406, 0.25, 0.5089], ["O", "2e", 0.4516, 0.25, 0.9918], ["O", "2e", 0.891, 0.25, 0.1522], ["O", "4f", 0.1027, 0.1204, 0.4003], ["O", "4f", 0.1164, 0.1161, -0.0053], ["O", "4f", 0.1862, 0.6241, 0.2285], ["O", "4f", 0.2518, 0.5578, 0.5813], ["O", "4f", 0.3011, 0.5593, 0.8975], ["O", "4f", 0.44, 0.0935, 0.2538], ["O", "4f", 0.4291, 0.0863, 0.745]], "relaxed_in": "r²SCAN+rVV10", "starting_structure": "a measured one from the Crystallography Open Database"}, "ground_state": {"method": "r²SCAN+rVV10", "program": "dft", "energy_above_hull_meV_per_atom": 0, "magnetic_order": "none"}, "notes_on_the_results": {"notes": ["Without the coupling, neither edge is a threefold level that lies clear of the other bands, so no split-off energy is given."]}, "run_times": {"this_property": ["r²SCAN single point, 2 runs (76 atoms): 12 s (20 k-points) and 33 s (60 k-points) on 16 vCPUs.", "r²SCAN single point with band energies, 2 runs (76 atoms, 20 k-points): 18 s (bands at 34 k-points) and 57 s (bands at 69 k-points) on 16 vCPUs.", "r²SCAN+SOC single point with band energies (76 atoms, 20 k-points, with a search for the band edges over many further k-points): 65 s on 16 vCPUs (Intel Xeon).", "Together these used 49 vCPU-minutes."]}}